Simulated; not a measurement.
{"formula": "Pd5Ag2Au4", "space_group": "P-1", "property": "plasma frequency and Fermi velocity", "method": {"name": "r²SCAN", "program": "The DFT code and BoltzTraP2 26.3.1", "known_error": "In our tests on 28 metals, its plasma frequencies missed the measured ones by 13% in the median and were mostly too high, most of all in the magnets Fe and FeSn, at 1.7 and 2.6 times the measured."}, "notes": ["BoltzTraP2 interpolated the bands from 4754 irreducible k-points. The sums over the Fermi surface are at 300 K, without spin–orbit coupling. The plasma frequency is Drude's, unscreened. All electrons are taken to have one mean free path λ, which isn't calculated. Correlations that make electrons heavier are left out."], "values": {"plasma_frequency_eV": 5.01, "rms_fermi_velocity_1e5_m_per_s": 6.99, "resistivity_times_mean_free_path_1e-16_ohm_m2": 14.4, "lowest_plasma_frequency_eV": 4.51, "highest_plasma_frequency_eV": 5.33, "resistivity_times_mean_free_path_along_best_axis_1e-16_ohm_m2": 13.3, "resistivity_times_mean_free_path_along_worst_axis_1e-16_ohm_m2": 16.8}, "structure": {"cell": {"a": 4.914, "b": 4.942, "c": 7.5, "alpha": 89.78, "beta": 83.9, "gamma": 80.2}, "sites": [["Pd", "1a", 0, 0, 0], ["Pd", "2i", 0.2712, 0.4516, 0.9101], ["Pd", "2i", 0.3639, 0.2728, 0.5467], ["Ag", "2i", 0.0922, 0.8148, 0.6357], ["Au", "2i", 0.1831, 0.6356, 0.2702], ["Au", "2i", 0.4598, 0.0909, 0.1823]], "relaxed_in": "r²SCAN", "starting_structure": "a calculated one from the Alexandria database"}, "ground_state": {"method": "r²SCAN", "program": "dft", "energy_above_hull_meV_per_atom": 0, "magnetic_order": "none"}, "notes_on_the_results": {"notes": ["The plasma frequency is 5.33 eV at 16° from [101], 5.14 at 18° from [1−1−1] and 4.51 at 11° from b, with a root mean square of 5.01. On their own k-mesh, these sums have 0.32 states per eV and atom at the Fermi level.", "The resistivity times λ is 13.3 × 10⁻¹⁶ Ω m² at 13° from c, 13.7 at 15° from the normal to the bc plane and 16.8 at 20° from b, with a harmonic mean of 14.4."]}, "run_times": {"this_property": ["r²SCAN single point with band energies, 13 runs (11 atoms, 240 k-points): from 20 s (bands at 226 k-points) to 36 s (bands at 793 k-points) on 16 vCPUs (AMD EPYC), summing to 6.1 min.", "BoltzTraP2, band interpolation and Boltzmann transport, 3 runs (11 atoms): from 10 s (7 bands, 226 irreducible k-points) to 29 s (8 bands, 1,711 irreducible k-points) on 4 vCPUs (AMD EPYC), summing to 53 s.", "BoltzTraP2, band interpolation and Boltzmann transport (11 atoms, 8 bands, 4,754 irreducible k-points): 87 s on 32 vCPUs (AMD EPYC).", "Together these used 2.5 vCPU-hours."]}}